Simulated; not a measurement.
{"material": "amorphous Sr₀.₉Y₀.₁O₁.₀₅ on 4H-SiC", "family": "amorphous insulators on GaN and silicon carbide", "design": {"channel": "4H-SiC", "host": "Sr", "guest": "Y", "share": 0.1, "nitrogen": 0}, "what": "one periodic stack of amorphous Sr₀.₉Y₀.₁O₁.₀₅ and 4H-SiC(0001), with two interfaces", "formula": "Sr41Y4C120H24O59Si120", "method": "Quenched from the melt with the learned potential PET-MAD, and partly relaxed in r²SCAN with the channel's inner planes held. The barriers use this stack's line-up, HSE06 edges for the channel, and dielectric-dependent PBE0 edges for the vibrating glass. The channel is two mirrored halves, whose backs are capped with hydrogen and face each other across a gap.", "check_against_measurements": {"summary": "Barriers for holes were compared with 18 photoemission values from three groups, mostly of simple oxides on GaN. A change of insulator within one group's values was 0.63 eV off, against 1.03 eV for predicting no change, but among the metal oxides alone it was hardly better than predicting no change. Barriers for electrons failed the same check (1.6 eV off, no better than no change), and oxynitrides, the interface's own dipole and the other properties are unchecked.", "properties": {"barrier for holes": {"bar": "missed, with an error in a change of 0.63 eV, where 0.5 was allowed and predicting no change gives 1.03", "least_change_taken_as_resolved": "0.65 eV"}}, "failed": {"barrier for electrons": "an error in a change of 1.63 eV, against a bar of 0.50 and 1.60 for predicting no change"}}, "known_limit": "Against 12 measured cases on GaN and SiC, ten of this method's conduction edges were within about 0.8 eV, as often high as low. MgO's was about 3 eV too low, and that of an oxide of Al and Ti 1.5 eV too high. So a change in the barrier for electrons between insulators was no better than predicting none.", "caveats": ["By our own rule, a cell is partly crystallised if its cations' strongest Bragg peak is over half a perfect crystal's. Glassy ones have 0.15 to 0.4 of it, and some lie between.", "The hybrid's gaps of these glasses can miss those of real films by about 2 eV either way. Silica's is 9.9 eV against a measured 8.9 (Afanas'ev and Stesmans, 2000), and MgO's barriers on GaN are 2.3 eV for holes and 0.1 for electrons, against a measured 1.2 and 2.8 (Supardan and colleagues, 2019)."], "quench_ps": 13.8, "partly_crystallised": false, "strongest_bragg_peak_of_the_cations": 0.332, "barriers_ev": {"electrons": -1.66, "holes": 2.866}, "r2scan_gap_at_one_k_point_ev": 0.506, "largest_force_left_ev_angstrom": 0.115, "structure_from_learned_potential": {"lattice_angstrom": [[9.228, 5.328, 0.0], [-9.228, 5.328, 0.0], [0.0, 0.0, 51.685]], "sites_fractional": [["Si", 0.0018, 0.4992, 0.5201], ["Si", 0.1621, 0.8279, 0.5315], ["Si", 0.9967, 0.0021, 0.531], ["Si", 0.1658, 0.332, 0.5317], ["Si", 0.3346, 0.6648, 0.5329], ["Si", 0.3283, 0.1642, 0.5314], ["Si", 0.5, 0.4978, 0.5326], ["Si", 0.6666, 0.8349, 0.5317], ["Si", 0.4958, 0.0059, 0.5324], ["Si", 0.6726, 0.3355, 0.5308], ["Si", 0.8363, 0.672, 0.5301], ["Si", 0.8271, 0.1648, 0.5308], ["C", 0.17, 0.6664, 0.5178], ["C", 0.3276, 0.9971, 0.5186], ["C", 0.1646, 0.1677, 0.5182], ["C", 0.3336, 0.4988, 0.5193], ["C", 0.4977, 0.835, 0.5198], ["C", 0.501, 0.3322, 0.5193], ["C", 0.6652, 0.6656, 0.5189], ["C", 0.8309, 0.0006, 0.518], ["C", 0.6645, 0.1672, 0.5179], ["C", 0.8359, 0.5035, 0.5169], ["C", 0.0008, 0.8364, 0.518], ["C", 0.9988, 0.3302, 0.5177], ["Si", 0.1692, 0.6684, 0.4808], ["Si", 0.3322, 0.9998, 0.4823], ["Si", 0.1667, 0.1669, 0.482], ["Si", 0.3343, 0.4999, 0.4825], ["Si", 0.4998, 0.8337, 0.4828], ["Si", 0.4996, 0.3328, 0.4824], ["Si", 0.6659, 0.6667, 0.4823], ["Si", 0.8322, 0.9995, 0.4819], ["Si", 0.6652, 0.1657, 0.4819], ["Si", 0.8323, 0.5005, 0.4804], ["Si", 0.0004, 0.835, 0.4819], ["Si", 0.9999, 0.3312, 0.4807], ["C", 0.1667, 0.5, 0.4694], ["C", 0.3333, 0.8333, 0.4694], ["C", 0.1667, 1.0, 0.4694], ["C", 0.3333, 0.3333, 0.4694], ["C", 0.5, 0.6667, 0.4694], ["C", 0.5, 0.1667, 0.4694], ["C", 0.6667, 0.5, 0.4694], ["C", 0.8333, 0.8333, 0.4694], ["C", 0.6667, 1.0, 0.4694], ["C", 0.8333, 0.3333, 0.4694], ["C", 0.0, 0.6667, 0.4694], ["C", 0.0, 0.1667, 0.4694], ["Si", 0.1667, 0.5, 0.4328], ["Si", 0.3333, 0.8333, 0.4328], ["Si", 0.1667, 1.0, 0.4328], ["Si", 0.3333, 0.3333, 0.4328], ["Si", 0.5, 0.6667, 0.4328], ["Si", 0.5, 0.1667, 0.4328], ["Si", 0.6667, 0.5, 0.4328], ["Si", 0.8333, 0.8333, 0.4328], ["Si", 0.6667, 1.0, 0.4328], ["Si", 0.8333, 0.3333, 0.4328], ["Si", 0.0, 0.6667, 0.4328], ["Si", 0.0, 0.1667, 0.4328], ["C", 0.1667, 0.6667, 0.4206], ["C", 0.3333, 0.0, 0.4206], ["C", 0.1667, 0.1667, 0.4206], ["C", 0.3333, 0.5, 0.4206], ["C", 0.5, 0.8333, 0.4206], ["C", 0.5, 0.3333, 0.4206], ["C", 0.6667, 0.6667, 0.4206], ["C", 0.8333, 0.0, 0.4206], ["C", 0.6667, 0.1667, 0.4206], ["C", 0.8333, 0.5, 0.4206], ["C", 0.0, 0.8333, 0.4206], ["C", 0.0, 0.3333, 0.4206], ["Si", 0.1667, 0.6667, 0.3841], ["Si", 0.3333, 0.0, 0.3841], ["Si", 0.1667, 0.1667, 0.3841], ["Si", 0.3333, 0.5, 0.3841], ["Si", 0.5, 0.8333, 0.3841], ["Si", 0.5, 0.3333, 0.3841], ["Si", 0.6667, 0.6667, 0.3841], ["Si", 0.8333, 0.0, 0.3841], ["Si", 0.6667, 0.1667, 0.3841], ["Si", 0.8333, 0.5, 0.3841], ["Si", 0.0, 0.8333, 0.3841], ["Si", 0.0, 0.3333, 0.3841], ["C", 1.0, 0.5, 0.372], ["C", 0.1667, 0.8333, 0.372], ["C", 0.0, 0.0, 0.372], ["C", 0.1667, 0.3333, 0.372], ["C", 0.3333, 0.6667, 0.372], ["C", 0.3333, 0.1667, 0.372], ["C", 0.5, 0.5, 0.372], ["C", 0.6667, 0.8333, 0.372], ["C", 0.5, 1.0, 0.372], ["C", 0.6667, 0.3333, 0.372], ["C", 0.8333, 0.6667, 0.372], ["C", 0.8333, 0.1667, 0.372], ["Si", 1.0, 0.5, 0.3354], ["Si", 0.1667, 0.8333, 0.3354], ["Si", 0.0, 0.0, 0.3354], ["Si", 0.1667, 0.3333, 0.3354], ["Si", 0.3333, 0.6667, 0.3354], ["Si", 0.3333, 0.1667, 0.3354], ["Si", 0.5, 0.5, 0.3354], ["Si", 0.6667, 0.8333, 0.3354], ["Si", 0.5, 1.0, 0.3354], ["Si", 0.6667, 0.3333, 0.3354], ["Si", 0.8333, 0.6667, 0.3354], ["Si", 0.8333, 0.1667, 0.3354], ["C", 0.1667, 0.6667, 0.3232], ["C", 0.3333, 0.0, 0.3232], ["C", 0.1667, 0.1667, 0.3232], ["C", 0.3333, 0.5, 0.3232], ["C", 0.5, 0.8333, 0.3232], ["C", 0.5, 0.3333, 0.3232], ["C", 0.6667, 0.6667, 0.3232], ["C", 0.8333, 0.0, 0.3232], ["C", 0.6667, 0.1667, 0.3232], ["C", 0.8333, 0.5, 0.3232], ["C", 0.0, 0.8333, 0.3232], ["C", 0.0, 0.3333, 0.3232], ["H", 0.1667, 0.6667, 0.3025], ["H", 0.3333, 0.0, 0.3025], ["H", 0.1667, 0.1667, 0.3025], ["H", 0.3333, 0.5, 0.3025], ["H", 0.5, 0.8333, 0.3025], ["H", 0.5, 0.3333, 0.3025], ["H", 0.6667, 0.6667, 0.3025], ["H", 0.8333, 0.0, 0.3025], ["H", 0.6667, 0.1667, 0.3025], ["H", 0.8333, 0.5, 0.3025], ["H", 0.0, 0.8333, 0.3025], ["H", 0.0, 0.3333, 0.3025], ["Si", 0.9958, 0.5074, 0.9995], ["Si", 0.1708, 0.8335, 0.9982], ["Si", 0.0051, 0.002, 0.9989], ["Si", 0.1676, 0.3361, 0.9984], ["Si", 0.3332, 0.6681, 0.9999], ["Si", 0.335, 0.1677, 0.9981], ["Si", 0.5, 0.5081, 0.9998], ["Si", 0.6814, 0.8404, 0.9989], ["Si", 0.5023, 0.9981, 0.9974], ["Si", 0.6612, 0.3374, 0.9984], ["Si", 0.8314, 0.6658, 0.0108], ["Si", 0.835, 0.1738, 0.9989], ["C", 0.1664, 0.6693, 0.0122], ["C", 0.3349, 0.0002, 0.0109], ["C", 0.1687, 0.1683, 0.0113], ["C", 0.332, 0.5013, 0.0123], ["C", 0.5067, 0.8343, 0.0111], ["C", 0.4974, 0.3372, 0.0115], ["C", 0.6673, 0.6704, 0.0137], ["C", 0.8408, 0.0077, 0.0118], ["C", 0.6653, 0.17, 0.011], ["C", 0.8286, 0.4975, 0.0136], ["C", 0.0018, 0.8332, 0.012], ["C", 0.0014, 0.3401, 0.0113], ["Si", 0.1673, 0.6673, 0.0484], ["Si", 0.3343, 0.9999, 0.0477], ["Si", 0.1671, 0.1676, 0.0479], ["Si", 0.3323, 0.4994, 0.0484], ["Si", 0.5016, 0.8342, 0.0478], ["Si", 0.4986, 0.333, 0.048], ["Si", 0.665, 0.6672, 0.05], ["Si", 0.8347, 0.0023, 0.0482], ["Si", 0.6657, 0.1667, 0.0477], ["Si", 0.8322, 0.4975, 0.0499], ["Si", 0.0021, 0.835, 0.0494], ["Si", 0.0008, 0.3346, 0.0479], ["C", 0.1667, 0.5, 0.0608], ["C", 0.3333, 0.8333, 0.0608], ["C", 0.1667, 1.0, 0.0608], ["C", 0.3333, 0.3333, 0.0608], ["C", 0.5, 0.6667, 0.0608], ["C", 0.5, 0.1667, 0.0608], ["C", 0.6667, 0.5, 0.0608], ["C", 0.8333, 0.8333, 0.0608], ["C", 0.6667, 1.0, 0.0608], ["C", 0.8333, 0.3333, 0.0608], ["C", 0.0, 0.6667, 0.0608], ["C", 0.0, 0.1667, 0.0608], ["Si", 0.1667, 0.5, 0.0974], ["Si", 0.3333, 0.8333, 0.0974], ["Si", 0.1667, 1.0, 0.0974], ["Si", 0.3333, 0.3333, 0.0974], ["Si", 0.5, 0.6667, 0.0974], ["Si", 0.5, 0.1667, 0.0974], ["Si", 0.6667, 0.5, 0.0974], ["Si", 0.8333, 0.8333, 0.0974], ["Si", 0.6667, 1.0, 0.0974], ["Si", 0.8333, 0.3333, 0.0974], ["Si", 0.0, 0.6667, 0.0974], ["Si", 0.0, 0.1667, 0.0974], ["C", 0.1667, 0.6667, 0.1096], ["C", 0.3333, 0.0, 0.1096], ["C", 0.1667, 0.1667, 0.1096], ["C", 0.3333, 0.5, 0.1096], ["C", 0.5, 0.8333, 0.1096], ["C", 0.5, 0.3333, 0.1096], ["C", 0.6667, 0.6667, 0.1096], ["C", 0.8333, 0.0, 0.1096], ["C", 0.6667, 0.1667, 0.1096], ["C", 0.8333, 0.5, 0.1096], ["C", 0.0, 0.8333, 0.1096], ["C", 0.0, 0.3333, 0.1096], ["Si", 0.1667, 0.6667, 0.1462], ["Si", 0.3333, 0.0, 0.1462], ["Si", 0.1667, 0.1667, 0.1462], ["Si", 0.3333, 0.5, 0.1462], ["Si", 0.5, 0.8333, 0.1462], ["Si", 0.5, 0.3333, 0.1462], ["Si", 0.6667, 0.6667, 0.1462], ["Si", 0.8333, 0.0, 0.1462], ["Si", 0.6667, 0.1667, 0.1462], ["Si", 0.8333, 0.5, 0.1462], ["Si", 0.0, 0.8333, 0.1462], ["Si", 0.0, 0.3333, 0.1462], ["C", 1.0, 0.5, 0.1582], ["C", 0.1667, 0.8333, 0.1582], ["C", 0.0, 0.0, 0.1582], ["C", 0.1667, 0.3333, 0.1582], ["C", 0.3333, 0.6667, 0.1582], ["C", 0.3333, 0.1667, 0.1582], ["C", 0.5, 0.5, 0.1582], ["C", 0.6667, 0.8333, 0.1582], ["C", 0.5, 1.0, 0.1582], ["C", 0.6667, 0.3333, 0.1582], ["C", 0.8333, 0.6667, 0.1582], ["C", 0.8333, 0.1667, 0.1582], ["Si", 1.0, 0.5, 0.1949], ["Si", 0.1667, 0.8333, 0.1949], ["Si", 0.0, 0.0, 0.1949], ["Si", 0.1667, 0.3333, 0.1949], ["Si", 0.3333, 0.6667, 0.1949], ["Si", 0.3333, 0.1667, 0.1949], ["Si", 0.5, 0.5, 0.1949], ["Si", 0.6667, 0.8333, 0.1949], ["Si", 0.5, 1.0, 0.1949], ["Si", 0.6667, 0.3333, 0.1949], ["Si", 0.8333, 0.6667, 0.1949], ["Si", 0.8333, 0.1667, 0.1949], ["C", 0.1667, 0.6667, 0.2071], ["C", 0.3333, 0.0, 0.2071], ["C", 0.1667, 0.1667, 0.2071], ["C", 0.3333, 0.5, 0.2071], ["C", 0.5, 0.8333, 0.2071], ["C", 0.5, 0.3333, 0.2071], ["C", 0.6667, 0.6667, 0.2071], ["C", 0.8333, 0.0, 0.2071], ["C", 0.6667, 0.1667, 0.2071], ["C", 0.8333, 0.5, 0.2071], ["C", 0.0, 0.8333, 0.2071], ["C", 0.0, 0.3333, 0.2071], ["H", 0.1667, 0.6667, 0.2278], ["H", 0.3333, 0.0, 0.2278], ["H", 0.1667, 0.1667, 0.2278], ["H", 0.3333, 0.5, 0.2278], ["H", 0.5, 0.8333, 0.2278], ["H", 0.5, 0.3333, 0.2278], ["H", 0.6667, 0.6667, 0.2278], ["H", 0.8333, 0.0, 0.2278], ["H", 0.6667, 0.1667, 0.2278], ["H", 0.8333, 0.5, 0.2278], ["H", 0.0, 0.8333, 0.2278], ["H", 0.0, 0.3333, 0.2278], ["O", 0.6842, 0.5045, 0.7319], ["O", 0.0176, 0.9831, 0.9679], ["Sr", 0.9808, 0.0233, 0.8829], ["Sr", 0.5226, 0.7539, 0.8199], ["Sr", 0.1433, 0.5999, 0.8249], ["O", 0.3387, 0.1652, 0.9665], ["Y", 0.9577, 0.153, 0.5912], ["Sr", 0.1666, 0.7553, 0.8838], ["O", 0.3243, 0.6533, 0.5642], ["O", 0.6602, 0.3577, 0.9675], ["O", 0.0247, 0.8487, 0.9121], ["O", 0.1176, 0.5206, 0.8971], ["O", 0.3902, 0.7092, 0.7253], ["Y", 0.3143, 0.4844, 0.5922], ["O", 0.3126, 0.5123, 0.8098], ["O", 0.0548, 0.0324, 0.6859], ["Sr", 0.1177, 0.0758, 0.7697], ["O", 0.165, 0.3344, 0.9669], ["O", 0.2351, 0.1904, 0.9095], ["O", 0.721, 0.7337, 0.6742], ["Sr", 0.4483, 0.2032, 0.8813], ["O", 0.3334, 0.1724, 0.7996], ["O", 0.8203, 0.1155, 0.9028], ["Sr", 0.8623, 0.3652, 0.8845], ["O", 0.3867, 0.3574, 0.6198], ["Y", 0.2321, 0.9997, 0.9356], ["O", 0.6542, 0.381, 0.9032], ["Sr", 0.7731, 0.3611, 0.7044], ["O", 0.5219, 0.1013, 0.7311], ["O", 0.9522, 0.5368, 0.676], ["Sr", 0.1714, 0.4389, 0.7674], ["Sr", 0.5207, 0.7593, 0.9428], ["Sr", 0.7656, 0.1387, 0.7664], ["Sr", 0.8681, 0.1283, 0.8294], ["Sr", 0.5555, 0.9079, 0.5927], ["Sr", 0.9163, 0.5599, 0.7594], ["Sr", 0.5215, 0.2908, 0.7597], ["O", 0.8215, 0.0013, 0.7327], ["O", 0.1573, 0.8311, 0.9667], ["O", 0.8053, 0.1689, 0.6812], ["O", 0.6451, 0.1755, 0.8505], ["O", 0.7711, 0.098, 0.618], ["O", 0.354, 0.8114, 0.8458], ["Sr", 0.5912, 0.9605, 0.8782], ["Sr", 0.4439, 0.0332, 0.8194], ["O", 0.0917, 0.3584, 0.6161], ["O", 0.826, 0.5385, 0.618], ["Sr", 0.6677, 0.5949, 0.8802], ["O", 0.2809, 0.4337, 0.6824], ["O", 0.8335, 0.1774, 0.5615], ["O", 0.4962, 0.4915, 0.5646], ["Sr", 0.2689, 0.4199, 0.8858], ["Sr", 0.1792, 0.2322, 0.6465], ["Sr", 0.9152, 0.7024, 0.6526], ["Sr", 0.6985, 0.6769, 0.5914], ["O", 0.5556, 0.9478, 0.7914], ["O", 0.0057, 0.011, 0.6214], ["O", 0.993, 0.0078, 0.5622], ["Sr", 0.945, 0.5345, 0.5791], ["O", 0.3813, 0.9816, 0.9063], ["Sr", 0.9003, 0.7222, 0.9522], ["Sr", 0.2666, 0.0755, 0.7102], ["O", 0.8476, 0.6685, 0.5609], ["O", 0.1513, 0.3297, 0.563], ["Sr", 0.6598, 0.1814, 0.94], ["O", 0.9869, 0.4091, 0.7323], ["O", 0.1174, 0.8919, 0.7398], ["O", 0.5158, 0.5462, 0.9695], ["O", 0.4905, 0.6761, 0.6149], ["Y", 0.2867, 0.3138, 0.8241], ["Sr", 0.5178, 0.2828, 0.5893], ["O", 0.8375, 0.181, 0.9676], ["O", 0.3224, 0.6667, 0.969], ["O", 0.7375, 0.3481, 0.7848], ["Sr", 0.1349, 0.5121, 0.9436], ["O", 0.7079, 0.3616, 0.5611], ["Sr", 0.9844, 0.1358, 0.9412], ["Sr", 0.3353, 0.8449, 0.7567], ["O", 0.4745, 0.404, 0.8511], ["O", 0.4926, 0.0288, 0.5631], ["Sr", 0.8205, 0.9787, 0.6526], ["Sr", 0.4714, 0.38, 0.9388], ["Sr", 0.8776, 0.8247, 0.7144], ["O", 0.3173, 0.1612, 0.5626], ["O", 0.1031, 0.226, 0.8515], ["Sr", 0.8784, 0.3393, 0.6401], ["O", 0.673, 0.8365, 0.5628], ["O", 0.4933, 0.5896, 0.9074], ["O", 0.9232, 0.5488, 0.8505], ["O", 0.281, 0.2756, 0.7403], ["Sr", 0.4944, 0.5562, 0.6514], ["Sr", 0.7055, 0.4017, 0.8275], ["Sr", 0.6101, 0.958, 0.7085], ["O", 0.7192, 0.8379, 0.9686], ["Sr", 0.0106, 0.2074, 0.7089], ["O", 0.1453, 0.7937, 0.562], ["Sr", 0.1701, 0.5755, 0.6975], ["Sr", 0.146, 0.9692, 0.5883], ["O", 0.7374, 0.8862, 0.8518], ["Sr", 0.4589, 0.5192, 0.718], ["O", 0.9719, 0.5289, 0.9693], ["O", 0.5039, 0.9884, 0.9662], ["O", 0.1438, 0.6436, 0.7808], ["O", 0.0043, 0.2037, 0.7897]]}, "structure_after_r2scan": {"lattice_angstrom": [[9.228, 5.328, 0.0], [-9.228, 5.328, 0.0], [0.0, 0.0, 51.685]], "sites_fractional": [["Si", 0.002, 0.4994, 0.5202], ["Si", 0.1664, 0.8289, 0.5313], ["Si", 0.9973, 0.0012, 0.5301], ["Si", 0.1635, 0.3292, 0.5306], ["Si", 0.3321, 0.6593, 0.5328], ["Si", 0.3281, 0.1634, 0.5311], ["Si", 0.4983, 0.4956, 0.5319], ["Si", 0.6684, 0.8365, 0.5322], ["Si", 0.4974, 0.0054, 0.5321], ["Si", 0.6678, 0.3347, 0.5298], ["Si", 0.84, 0.6711, 0.5305], ["Si", 0.8288, 0.1704, 0.5302], ["C", 0.1704, 0.6657, 0.5179], ["C", 0.3301, 0.9978, 0.5186], ["C", 0.1645, 0.1659, 0.5178], ["C", 0.3326, 0.4967, 0.5189], ["C", 0.4976, 0.833, 0.5206], ["C", 0.4986, 0.3314, 0.5187], ["C", 0.6672, 0.6663, 0.5198], ["C", 0.8311, 0.0024, 0.5184], ["C", 0.6639, 0.1672, 0.5178], ["C", 0.835, 0.5019, 0.517], ["C", 0.0026, 0.8358, 0.5182], ["C", 0.9993, 0.3312, 0.517], ["Si", 0.169, 0.6679, 0.4807], ["Si", 0.3325, 0.9999, 0.4822], ["Si", 0.1669, 0.1665, 0.4817], ["Si", 0.334, 0.4994, 0.4822], ["Si", 0.4997, 0.8331, 0.4829], ["Si", 0.4989, 0.3322, 0.4821], ["Si", 0.6666, 0.667, 0.4825], ["Si", 0.832, 0.9999, 0.482], ["Si", 0.665, 0.1656, 0.4817], ["Si", 0.8325, 0.5003, 0.4803], ["Si", 0.0008, 0.8348, 0.4819], ["Si", 1.0, 0.3317, 0.4803], ["C", 0.1667, 0.5, 0.4694], ["C", 0.3333, 0.8333, 0.4694], ["C", 0.1667, 1.0, 0.4694], ["C", 0.3333, 0.3333, 0.4694], ["C", 0.5, 0.6667, 0.4694], ["C", 0.5, 0.1667, 0.4694], ["C", 0.6667, 0.5, 0.4694], ["C", 0.8333, 0.8333, 0.4694], ["C", 0.6667, 1.0, 0.4694], ["C", 0.8333, 0.3333, 0.4694], ["C", 0.0, 0.6667, 0.4694], ["C", 0.0, 0.1667, 0.4694], ["Si", 0.1667, 0.5, 0.4328], ["Si", 0.3333, 0.8333, 0.4328], ["Si", 0.1667, 1.0, 0.4328], ["Si", 0.3333, 0.3333, 0.4328], ["Si", 0.5, 0.6667, 0.4328], ["Si", 0.5, 0.1667, 0.4328], ["Si", 0.6667, 0.5, 0.4328], ["Si", 0.8333, 0.8333, 0.4328], ["Si", 0.6667, 1.0, 0.4328], ["Si", 0.8333, 0.3333, 0.4328], ["Si", 0.0, 0.6667, 0.4328], ["Si", 0.0, 0.1667, 0.4328], ["C", 0.1667, 0.6667, 0.4206], ["C", 0.3333, 0.0, 0.4206], ["C", 0.1667, 0.1667, 0.4206], ["C", 0.3333, 0.5, 0.4206], ["C", 0.5, 0.8333, 0.4206], ["C", 0.5, 0.3333, 0.4206], ["C", 0.6667, 0.6667, 0.4206], ["C", 0.8333, 0.0, 0.4206], ["C", 0.6667, 0.1667, 0.4206], ["C", 0.8333, 0.5, 0.4206], ["C", 0.0, 0.8333, 0.4206], ["C", 0.0, 0.3333, 0.4206], ["Si", 0.1667, 0.6667, 0.3841], ["Si", 0.3333, 0.0, 0.3841], ["Si", 0.1667, 0.1667, 0.3841], ["Si", 0.3333, 0.5, 0.3841], ["Si", 0.5, 0.8333, 0.3841], ["Si", 0.5, 0.3333, 0.3841], ["Si", 0.6667, 0.6667, 0.3841], ["Si", 0.8333, 0.0, 0.3841], ["Si", 0.6667, 0.1667, 0.3841], ["Si", 0.8333, 0.5, 0.3841], ["Si", 0.0, 0.8333, 0.3841], ["Si", 0.0, 0.3333, 0.3841], ["C", 1.0, 0.5, 0.372], ["C", 0.1667, 0.8333, 0.372], ["C", 0.0, 0.0, 0.372], ["C", 0.1667, 0.3333, 0.372], ["C", 0.3333, 0.6667, 0.372], ["C", 0.3333, 0.1667, 0.372], ["C", 0.5, 0.5, 0.372], ["C", 0.6667, 0.8333, 0.372], ["C", 0.5, 1.0, 0.372], ["C", 0.6667, 0.3333, 0.372], ["C", 0.8333, 0.6667, 0.372], ["C", 0.8333, 0.1667, 0.372], ["Si", 1.0, 0.5, 0.3354], ["Si", 0.1667, 0.8333, 0.3354], ["Si", 0.0, 0.0, 0.3354], ["Si", 0.1667, 0.3333, 0.3354], ["Si", 0.3333, 0.6667, 0.3354], ["Si", 0.3333, 0.1667, 0.3354], ["Si", 0.5, 0.5, 0.3354], ["Si", 0.6667, 0.8333, 0.3354], ["Si", 0.5, 1.0, 0.3354], ["Si", 0.6667, 0.3333, 0.3354], ["Si", 0.8333, 0.6667, 0.3354], ["Si", 0.8333, 0.1667, 0.3354], ["C", 0.1667, 0.6667, 0.3232], ["C", 0.3333, 0.0, 0.3232], ["C", 0.1667, 0.1667, 0.3232], ["C", 0.3333, 0.5, 0.3232], ["C", 0.5, 0.8333, 0.3232], ["C", 0.5, 0.3333, 0.3232], ["C", 0.6667, 0.6667, 0.3232], ["C", 0.8333, 0.0, 0.3232], ["C", 0.6667, 0.1667, 0.3232], ["C", 0.8333, 0.5, 0.3232], ["C", 0.0, 0.8333, 0.3232], ["C", 0.0, 0.3333, 0.3232], ["H", 0.1667, 0.6667, 0.3025], ["H", 0.3333, 0.0, 0.3025], ["H", 0.1667, 0.1667, 0.3025], ["H", 0.3333, 0.5, 0.3025], ["H", 0.5, 0.8333, 0.3025], ["H", 0.5, 0.3333, 0.3025], ["H", 0.6667, 0.6667, 0.3025], ["H", 0.8333, 0.0, 0.3025], ["H", 0.6667, 0.1667, 0.3025], ["H", 0.8333, 0.5, 0.3025], ["H", 0.0, 0.8333, 0.3025], ["H", 0.0, 0.3333, 0.3025], ["Si", 0.9955, 0.505, 0.0001], ["Si", 0.1693, 0.8311, 0.0002], ["Si", 0.9987, 0.9942, 0.9997], ["Si", 0.1681, 0.3342, 0.9989], ["Si", 0.3326, 0.667, 0.9996], ["Si", 0.3309, 0.1647, 0.9983], ["Si", 0.4996, 0.5043, 0.9994], ["Si", 0.6738, 0.8413, 0.9987], ["Si", 0.496, 0.9986, 0.9978], ["Si", 0.6619, 0.3335, 0.9985], ["Si", 0.8292, 0.6647, 0.0099], ["Si", 0.8378, 0.1709, 0.999], ["C", 0.1663, 0.6662, 0.0125], ["C", 0.3325, 0.0003, 0.0117], ["C", 0.165, 0.1647, 0.0112], ["C", 0.333, 0.5006, 0.0119], ["C", 0.5018, 0.835, 0.0109], ["C", 0.497, 0.3341, 0.011], ["C", 0.6653, 0.6703, 0.0127], ["C", 0.8372, 0.0039, 0.012], ["C", 0.666, 0.1669, 0.0104], ["C", 0.8272, 0.4965, 0.0133], ["C", 0.0007, 0.8302, 0.013], ["C", 0.0015, 0.3384, 0.0114], ["Si", 0.1674, 0.6664, 0.0487], ["Si", 0.3338, 0.0001, 0.0482], ["Si", 0.1664, 0.1668, 0.048], ["Si", 0.3327, 0.4994, 0.0483], ["Si", 0.5006, 0.8344, 0.0478], ["Si", 0.4984, 0.3325, 0.0479], ["Si", 0.665, 0.6672, 0.0497], ["Si", 0.834, 0.0016, 0.0483], ["Si", 0.6658, 0.166, 0.0476], ["Si", 0.832, 0.4978, 0.0499], ["Si", 0.0013, 0.8338, 0.0499], ["Si", 0.0009, 0.3344, 0.0481], ["C", 0.1667, 0.5, 0.0608], ["C", 0.3333, 0.8333, 0.0608], ["C", 0.1667, 1.0, 0.0608], ["C", 0.3333, 0.3333, 0.0608], ["C", 0.5, 0.6667, 0.0608], ["C", 0.5, 0.1667, 0.0608], ["C", 0.6667, 0.5, 0.0608], ["C", 0.8333, 0.8333, 0.0608], ["C", 0.6667, 1.0, 0.0608], ["C", 0.8333, 0.3333, 0.0608], ["C", 0.0, 0.6667, 0.0608], ["C", 0.0, 0.1667, 0.0608], ["Si", 0.1667, 0.5, 0.0974], ["Si", 0.3333, 0.8333, 0.0974], ["Si", 0.1667, 1.0, 0.0974], ["Si", 0.3333, 0.3333, 0.0974], ["Si", 0.5, 0.6667, 0.0974], ["Si", 0.5, 0.1667, 0.0974], ["Si", 0.6667, 0.5, 0.0974], ["Si", 0.8333, 0.8333, 0.0974], ["Si", 0.6667, 1.0, 0.0974], ["Si", 0.8333, 0.3333, 0.0974], ["Si", 0.0, 0.6667, 0.0974], ["Si", 0.0, 0.1667, 0.0974], ["C", 0.1667, 0.6667, 0.1096], ["C", 0.3333, 0.0, 0.1096], ["C", 0.1667, 0.1667, 0.1096], ["C", 0.3333, 0.5, 0.1096], ["C", 0.5, 0.8333, 0.1096], ["C", 0.5, 0.3333, 0.1096], ["C", 0.6667, 0.6667, 0.1096], ["C", 0.8333, 0.0, 0.1096], ["C", 0.6667, 0.1667, 0.1096], ["C", 0.8333, 0.5, 0.1096], ["C", 0.0, 0.8333, 0.1096], ["C", 0.0, 0.3333, 0.1096], ["Si", 0.1667, 0.6667, 0.1462], ["Si", 0.3333, 0.0, 0.1462], ["Si", 0.1667, 0.1667, 0.1462], ["Si", 0.3333, 0.5, 0.1462], ["Si", 0.5, 0.8333, 0.1462], ["Si", 0.5, 0.3333, 0.1462], ["Si", 0.6667, 0.6667, 0.1462], ["Si", 0.8333, 0.0, 0.1462], ["Si", 0.6667, 0.1667, 0.1462], ["Si", 0.8333, 0.5, 0.1462], ["Si", 0.0, 0.8333, 0.1462], ["Si", 0.0, 0.3333, 0.1462], ["C", 1.0, 0.5, 0.1582], ["C", 0.1667, 0.8333, 0.1582], ["C", 0.0, 0.0, 0.1582], ["C", 0.1667, 0.3333, 0.1582], ["C", 0.3333, 0.6667, 0.1582], ["C", 0.3333, 0.1667, 0.1582], ["C", 0.5, 0.5, 0.1582], ["C", 0.6667, 0.8333, 0.1582], ["C", 0.5, 1.0, 0.1582], ["C", 0.6667, 0.3333, 0.1582], ["C", 0.8333, 0.6667, 0.1582], ["C", 0.8333, 0.1667, 0.1582], ["Si", 1.0, 0.5, 0.1949], ["Si", 0.1667, 0.8333, 0.1949], ["Si", 0.0, 0.0, 0.1949], ["Si", 0.1667, 0.3333, 0.1949], ["Si", 0.3333, 0.6667, 0.1949], ["Si", 0.3333, 0.1667, 0.1949], ["Si", 0.5, 0.5, 0.1949], ["Si", 0.6667, 0.8333, 0.1949], ["Si", 0.5, 1.0, 0.1949], ["Si", 0.6667, 0.3333, 0.1949], ["Si", 0.8333, 0.6667, 0.1949], ["Si", 0.8333, 0.1667, 0.1949], ["C", 0.1667, 0.6667, 0.2071], ["C", 0.3333, 0.0, 0.2071], ["C", 0.1667, 0.1667, 0.2071], ["C", 0.3333, 0.5, 0.2071], ["C", 0.5, 0.8333, 0.2071], ["C", 0.5, 0.3333, 0.2071], ["C", 0.6667, 0.6667, 0.2071], ["C", 0.8333, 0.0, 0.2071], ["C", 0.6667, 0.1667, 0.2071], ["C", 0.8333, 0.5, 0.2071], ["C", 0.0, 0.8333, 0.2071], ["C", 0.0, 0.3333, 0.2071], ["H", 0.1667, 0.6667, 0.2278], ["H", 0.3333, 0.0, 0.2278], ["H", 0.1667, 0.1667, 0.2278], ["H", 0.3333, 0.5, 0.2278], ["H", 0.5, 0.8333, 0.2278], ["H", 0.5, 0.3333, 0.2278], ["H", 0.6667, 0.6667, 0.2278], ["H", 0.8333, 0.0, 0.2278], ["H", 0.6667, 0.1667, 0.2278], ["H", 0.8333, 0.5, 0.2278], ["H", 0.0, 0.8333, 0.2278], ["H", 0.0, 0.3333, 0.2278], ["O", 0.6812, 0.4521, 0.7314], ["O", 0.9971, 0.9602, 0.9689], ["Sr", 0.0418, 0.003, 0.8867], ["Sr", 0.535, 0.7111, 0.8184], ["Sr", 0.1635, 0.5622, 0.8241], ["O", 0.3297, 0.1573, 0.9665], ["Y", 0.9155, 0.1129, 0.5892], ["Sr", 0.2093, 0.7312, 0.8848], ["O", 0.321, 0.6381, 0.5643], ["O", 0.6641, 0.3448, 0.9672], ["O", 0.0749, 0.8236, 0.9127], ["O", 0.1478, 0.4906, 0.8977], ["O", 0.381, 0.6572, 0.7226], ["Y", 0.3055, 0.4435, 0.59], ["O", 0.3268, 0.4642, 0.8089], ["O", 0.0507, 0.9654, 0.6862], ["Sr", 0.1203, 0.0215, 0.7709], ["O", 0.1702, 0.3326, 0.9673], ["O", 0.2806, 0.1654, 0.9084], ["O", 0.6869, 0.6767, 0.6767], ["Sr", 0.4796, 0.168, 0.8813], ["O", 0.3427, 0.1204, 0.7989], ["O", 0.8708, 0.0903, 0.8987], ["Sr", 0.8925, 0.332, 0.8838], ["O", 0.3582, 0.3021, 0.6188], ["Y", 0.2856, 0.9778, 0.9393], ["O", 0.6843, 0.346, 0.9025], ["Sr", 0.7635, 0.3005, 0.7045], ["O", 0.512, 0.0517, 0.7275], ["O", 0.9371, 0.4901, 0.6766], ["Sr", 0.1686, 0.3767, 0.7672], ["Sr", 0.5143, 0.7156, 0.9409], ["Sr", 0.7706, 0.0833, 0.7669], ["Sr", 0.8978, 0.0831, 0.833], ["Sr", 0.4997, 0.8517, 0.5896], ["Sr", 0.9161, 0.5041, 0.758], ["Sr", 0.5193, 0.2373, 0.7583], ["O", 0.8158, 0.9466, 0.7326], ["O", 0.1604, 0.8246, 0.9686], ["O", 0.7949, 0.1106, 0.6801], ["O", 0.6781, 0.1327, 0.8492], ["O", 0.7275, 0.0577, 0.6165], ["O", 0.3722, 0.7761, 0.8449], ["Sr", 0.6275, 0.9249, 0.8784], ["Sr", 0.4688, 0.996, 0.8186], ["O", 0.0604, 0.3034, 0.6161], ["O", 0.8069, 0.4911, 0.6188], ["Sr", 0.6955, 0.5614, 0.8774], ["O", 0.264, 0.3712, 0.6819], ["O", 0.8388, 0.2007, 0.561], ["O", 0.4909, 0.4871, 0.5639], ["Sr", 0.2944, 0.3862, 0.8861], ["Sr", 0.1444, 0.1761, 0.6445], ["Sr", 0.8895, 0.6548, 0.6533], ["Sr", 0.6942, 0.6636, 0.5892], ["O", 0.5458, 0.8896, 0.7881], ["O", 0.9581, 0.9547, 0.6205], ["O", 0.9891, 0.0029, 0.5615], ["Sr", 0.9281, 0.5002, 0.5779], ["O", 0.4263, 0.9492, 0.9068], ["Sr", 0.9236, 0.7137, 0.9517], ["Sr", 0.2611, 0.0223, 0.711], ["O", 0.8606, 0.667, 0.5614], ["O", 0.1426, 0.3195, 0.5618], ["Sr", 0.6752, 0.1682, 0.9411], ["O", 0.9809, 0.3479, 0.7314], ["O", 0.1115, 0.8357, 0.7411], ["O", 0.5156, 0.5318, 0.9684], ["O", 0.4797, 0.6397, 0.6159], ["Y", 0.3188, 0.2738, 0.8239], ["Sr", 0.5173, 0.2371, 0.5894], ["O", 0.8524, 0.1787, 0.9674], ["O", 0.325, 0.6658, 0.9682], ["O", 0.7362, 0.2916, 0.7828], ["Sr", 0.1327, 0.5, 0.9447], ["O", 0.6925, 0.3621, 0.5605], ["Sr", 0.0055, 0.1302, 0.9426], ["Sr", 0.3287, 0.7879, 0.7559], ["O", 0.512, 0.3631, 0.8486], ["O", 0.4982, 0.027, 0.5632], ["Sr", 0.7616, 0.916, 0.6478], ["Sr", 0.4912, 0.3619, 0.9392], ["Sr", 0.8698, 0.7681, 0.7144], ["O", 0.3168, 0.1595, 0.5624], ["O", 0.1438, 0.1836, 0.8519], ["Sr", 0.8567, 0.2966, 0.6389], ["O", 0.6778, 0.8441, 0.5639], ["O", 0.5233, 0.5614, 0.9046], ["O", 0.9463, 0.5038, 0.8488], ["O", 0.2747, 0.2213, 0.7406], ["Sr", 0.4733, 0.4979, 0.6498], ["Sr", 0.729, 0.3552, 0.8264], ["Sr", 0.6042, 0.8991, 0.7085], ["O", 0.6955, 0.8469, 0.9678], ["Sr", 0.0028, 0.145, 0.7071], ["O", 0.1623, 0.8008, 0.5621], ["Sr", 0.1558, 0.5135, 0.6968], ["Sr", 0.1366, 0.9615, 0.5872], ["O", 0.7433, 0.8322, 0.8489], ["Sr", 0.4583, 0.4733, 0.7156], ["O", 0.9727, 0.5237, 0.9695], ["O", 0.4812, 0.9968, 0.966], ["O", 0.1416, 0.5832, 0.7797], ["O", 0.0003, 0.1451, 0.7902]]}, "definitions": "The barrier for holes is the channel's valence edge less the insulator's, and that for electrons is the insulator's conduction edge less the channel's. By our own rule, the glass's valence edge passes over one filled level for every 20 anions, which in oxides usually puts it 0.2 to 0.7 eV under the highest, and with nitrogen can put it further. Its conduction edge passes over up to as many empty levels that are spread over fewer than ten atoms.", "run_times": ["r²SCAN and HSE06 on the channel's crystal (8 atoms): 8 s on 16 vCPUs (Intel Xeon).", "melt, quench and vibrations of the glass with PET-MAD, 6 runs (92 atoms): 932 to 1,535 s each on 4 vCPUs (AMD EPYC, Intel Xeon).", "r²SCAN relaxation of the glass in the DFT code, 6 runs (92 atoms): 457 to 1,590 s each on 16 vCPUs (Intel Xeon).", "levels of the glass in the DFT code, once with HSE06 and twice with dielectric-dependent PBE0, 6 runs (92 atoms): 335 to 701 s each on 16 vCPUs (Intel Xeon).", "melt and quench of the insulator on the channel with PET-MAD, 10 runs (272 atoms): 729 to 3,270 s each on 16 vCPUs (AMD EPYC, Intel Xeon).", "r²SCAN relaxation of the stack in the DFT code, 10 runs (368 atoms): 318 to 1,386 s each on 16 vCPUs (Intel Xeon)."]}